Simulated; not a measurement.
{"formula": "Sr2Au2BiP", "space_group": "P-6m2", "property": "Bader charges", "method": {"name": "r²SCAN+rVV10, with Bader's analysis of the density", "program": "our DFT code", "known_error": "In our tests on over 100 crystals, our DFT code's and VASP's mean charges of an element differed by 0.01 e in the median, and by about 0.3 e at most, in perchlorates, where our DFT code's match a calculation with all the electrons."}, "notes": ["Sites are numbered by element in the order of the structure's list, and are given only where an element's atoms differ by 0.05 e or more.", "A Bader charge is not an oxidation state: in a salt it's usually smaller, and in an alloy it also counts how the atoms share the space.", "Our own script averages the atoms' charges, and gives any maximum of the density on a bond between two like atoms of a non-metal or metalloid to those atoms.", "Electrons between the atoms, as in an electride, count as an atom's unless the density has a maximum there.", "The values leave out spin–orbit coupling."], "caution": "The crystal's structure or ground state is in some doubt; see the notes after the results.", "structure": {"cell": {"a": 4.622, "c": 8.519}, "sites": [["Sr", "2g", 0, 0, 0.2337], ["Au", "1c", "1/3", "2/3", 0], ["Au", "1f", "2/3", "1/3", 0.5], ["Bi", "1d", "1/3", "2/3", 0.5], ["P", "1e", "2/3", "1/3", 0]], "relaxed_in": "r²SCAN+rVV10", "starting_structure": "a calculated one from the Open Quantum Materials Database"}, "values": {"mean_charges_e": {"Sr": 1.46, "Au": -0.77, "Bi": -0.46, "P": -0.93}, "charges_of_unlike_sites_e": {"Au1": -0.62, "Au2": -0.92}, "mean_basin_volumes_Å3": {"Sr": 19.3, "Au": 28.9, "Bi": 33.2, "P": 28.0}}, "ground_state": {"method": "r²SCAN+rVV10", "program": "our DFT code", "energy_above_hull_meV_per_atom": 84, "magnetic_order": "none"}, "notes_on_the_results": {"notes": ["The remaining notes are on the crystal's structure and ground state.", "The ground state's bands, in r²SCAN+rVV10, touch or overlap only slightly, and that functional can close a real gap.", "Spin–orbit coupling takes the ground state's density of states at the Fermi level from 0.05 to 0.08 per eV per atom."]}, "run_times": {"this_property": ["Our DFT code, r²SCAN+rVV10 single point with Bader charges (6 atoms, 320 k-points): 21 s on 4 vCPUs (Intel Xeon)."]}}